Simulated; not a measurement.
{"formula": "MnZrSe3", "space_group": "C2/m", "property": "orbital make-up of the electronic states", "method": {"name": "r²SCAN, with Löwdin's projections of the states", "program": "our DFT code", "known_error": "In our tests on 61 crystals, our DFT code and VASP agreed within 0.05 eV on a centre and 1 point on a share nine times in ten, but another choice of orbitals often changes a share by 10 to 60% of itself, and typically moves a centre by 0.1 eV, or by 0.3 for an early metal's d and 0.7 for a metal's p."}, "notes": ["Our DFT code projects the states on free atoms' orbitals, made orthogonal by Löwdin's method, and our own script averages over energy, so counts and shares are approximate.", "A shell's centre is the mean energy of the middle 80% of its filled states, over all its element's atoms, and its marks are the means around their 10% and 90% points. Its count includes its share of the bonds, so a formally empty shell has one too.", "Energies are from the valence-band top, and states are counted down to −12 eV, or −17 for Zr 4d and Se 4p. A shell may have gaps between its marks, so its centre is a mean and needn't be a level. Weight in a distant band can pull a mark far out, and the centre too.", "The shares of the highest filled and the lowest empty state are means over any states that are degenerate with them. Those within 0.3 eV can differ, since a flatter band nearby can outweigh that state.", "The rest of the states lies in shells that aren't named, such as most elements' outer s, or in no orbital, as between the atoms. Most metals' empty p shells aren't projected on, so their neighbours' counts and shares take in part of that weight.", "These states are calculated without spin–orbit coupling, which would split Se 4p.", "The remaining notes are on the crystal's structure and ground state.", "r²SCAN can choose the wrong magnetic order, or give one to a crystal that really has none."], "caution": "The crystal's structure or ground state is in some doubt; see the notes after the results.", "values": {"filled_shells": {"Mn 3d": {"electrons_per_atom": 5.3, "centre_eV": -3.17, "lower_mark_eV": -4.3, "upper_mark_eV": -1.3}, "Zr 4d": {"electrons_per_atom": 2.6, "centre_eV": null, "lower_mark_eV": null, "upper_mark_eV": -1.3}, "Se 4p": {"electrons_per_atom": 4.7, "centre_eV": -2.85, "lower_mark_eV": -4.7, "upper_mark_eV": -1.0}}, "shares_within_0.3_eV_of_the_valence_band_top_percent": {"Se 4p": 72, "Mn 3d": 18, "Zr 4d": 7, "the rest": 3}, "shares_within_0.3_eV_of_the_conduction_band_bottom_percent": {"Zr 4d": 65, "Se 4p": 13, "Mn 3d": 11, "the rest": 12}, "shares_of_the_highest_filled_state_percent": {"Se 4p": 77, "Mn 3d": 18, "Zr 4d": 3, "the rest": 2}, "shares_of_the_lowest_empty_state_percent": {"Zr 4d": 67, "Mn 3d": 11, "Se 4p": 9, "the rest": 13}}, "structure": {"cell": {"a": 6.604, "b": 11.887, "c": 6.619, "beta": 109.81}, "sites": [["Mn", "4g", 0, 0.1636, 0], ["Zr", "4h", 0, 0.3391, 0.5], ["Se", "4i", 0.2522, 0, 0.2524], ["Se", "8j", 0.2459, 0.3201, 0.2496]], "relaxed_in": "r²SCAN", "starting_structure": "a calculated one from the Alexandria database"}, "ground_state": {"method": "r²SCAN", "program": "our DFT code", "energy_above_hull_meV_per_atom": 85, "magnetic_order": "antiferromagnetic"}, "notes_on_the_results": {"notes": ["Part of Zr 4d lies far down, among the s bands, which pull its lower mark down to −9.5 eV, and can pull its centre too, which comes out at −3.45 eV, so neither is given as a value.", "The remaining notes are on the crystal's structure and ground state.", "Without a U, the gap in r²SCAN of a compound with moments on an open d shell can be several times too narrow."]}, "run_times": {"this_property": ["Our DFT code, r²SCAN single point with density of states (20 atoms, 75 k-points, 405-point k-mesh for the density of states, spin-polarised): 4.4 min on 16 vCPUs (AMD EPYC)."]}}